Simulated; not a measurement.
{"formula": "BaSn2S3", "space_group": "P2_1/m", "property": "Seebeck coefficient against doping and temperature", "of": {"carriers": "holes"}, "method": {"name": "Boltzmann equation at a constant relaxation time, on HSE06's bands with spin–orbit coupling, as our own script fitted them to its levels and r²SCAN's", "program": "The DFT code and BoltzTraP2 26.3.1", "known_error": "In our only tests with gaps over 1 eV in r²SCAN, on three oxides and TiCoSb, whose gaps reach 2.2 eV, it fell short of all 14 measured coefficients, typically by a third. Our checks add no k-points between the lines that a note describes, so a value can occasionally be off by several times what they show, above all where many bands cross near an edge, as in a supercell."}, "notes": ["Each mass is that of one parabolic band with as many holes and the same conductivity or Seebeck coefficient.", "The values without an axis are for grains of all orientations side by side. In so low a symmetry the axes are the conductivity's principal ones, which are found anew at each doping and temperature.", "While one sign of carrier conducts, the coefficient depends on how the relaxation time changes with energy, and not on its length. The second set of values has scattering in proportion to the density of states, which in doped crystals missed measurements by more, nearly always falling short, and sometimes had the wrong sign.", "The highest power factor is sought among the dopings of 10¹⁷ to 10²¹ per cm³ that give the coefficient the carriers' own sign, and leave the Fermi level within 0.5 eV of the gap.", "Doping only moves the Fermi level in the static crystal's bands, which is crude at 10²¹ per cm³. Phonon drag and polarons are left out, and whether the crystal can be so doped or so heated isn't calculated.", "The remaining notes are on the crystal's structure and ground state.", "The gap in r²SCAN+rVV10 is typically 20 to 30% too narrow, by our tests."], "caution": "The crystal's structure or ground state is in some doubt; see the notes after the results.", "structure": {"cell": {"a": 6.162, "b": 13.522, "c": 11.844, "beta": 100.9}, "sites": [["Ba", "2e", 0.1207, 0.25, 0.476], ["Ba", "4f", 0.2067, 0.0782, 0.871], ["Sn", "2e", 0.6169, 0.25, 0.7933], ["Sn", "2e", 0.8427, 0.25, 0.1009], ["Sn", "4f", 0.2212, 0.5511, 0.4488], ["Sn", "4f", 0.4547, 0.1142, 0.2266], ["S", "2e", 0.2484, 0.25, 0.0701], ["S", "2e", 0.5725, 0.25, 0.3785], ["S", "2e", 0.9597, 0.25, 0.7174], ["S", "4f", 0.0876, 0.0792, 0.2897], ["S", "4f", 0.2576, 0.6069, 0.0505], ["S", "4f", 0.408, 0.0714, 0.6138]], "relaxed_in": "r²SCAN+rVV10", "starting_structure": "a measured one from the Crystallography Open Database"}, "values": {"net_doping_per_cm3": [1e+18, 1e+19, 1e+20, 1e+21], "seebeck_coefficient_microvolt_per_K": {"300 K": [458, 265, 101, 11], "600 K": [548, 351, 164, 31], "900 K": [599, 401, 209, 55]}, "seebeck_coefficient_with_scattering_by_density_of_states_microvolt_per_K": {"300 K": [402, 211, 61, -27], "600 K": [490, 293, 109, -34], "900 K": [539, 341, 149, -18]}, "seebeck_coefficient_by_axis_microvolt_per_K": {"best conducting": {"300 K": [456, 263, null, 5], "600 K": [552, 355, 169, null], "900 K": [602, 404, 212, null]}, "second": {"300 K": [461, 268, null, 14], "600 K": [539, 342, 153, 30], "900 K": [587, 389, 196, 54]}, "third": {"300 K": [453, 261, 108, 25], "600 K": [562, 366, 185, 53], "900 K": [627, 429, 240, 79]}}, "conductivity_over_relaxation_time_1e18_per_ohm_m_s": {"300 K": [0.041, 0.41, 3.8, 15], "600 K": [0.036, 0.35, 3.2, 14], "900 K": [0.028, 0.28, 2.6, 13]}, "conductivity_over_relaxation_time_by_axis_1e18_per_ohm_m_s": {"best conducting": {"300 K": [0.056, 0.56, 5.1, 23], "600 K": [0.047, 0.47, 4.4, 21], "900 K": [0.038, 0.38, 3.5, 18]}, "second": {"300 K": [0.054, 0.53, 5.0, 15], "600 K": [0.047, 0.46, 4.1, 15], "900 K": [0.035, 0.35, 3.1, 14]}, "third": {"300 K": [0.015, 0.14, 1.3, 7.4], "600 K": [0.013, 0.13, 1.2, 7.6], "900 K": [0.011, 0.11, 1.1, 7.0]}}, "undoped_seebeck_coefficient_microvolt_per_K": {"900 K": -71}, "undoped_seebeck_coefficient_with_scattering_by_density_of_states_microvolt_per_K": {"900 K": 155}, "undoped_seebeck_coefficient_by_axis_microvolt_per_K": {"best conducting": {"900 K": -701}, "second": {"900 K": 823}, "third": {"900 K": 855}}, "undoped_conductivity_over_relaxation_time_1e18_per_ohm_m_s": {"900 K": 6.6e-05}, "undoped_conductivity_over_relaxation_time_by_axis_1e18_per_ohm_m_s": {"best conducting": {"900 K": 0.00012}, "second": {"900 K": 5e-05}, "third": {"900 K": 3.1e-05}}, "undoped_carriers_of_each_sign_per_cm3": {"900 K": 1100000000000000.0}, "fermi_level_below_the_valence_band_top_eV": {"300 K": [-0.07, -0.01, 0.09, 0.33], "600 K": [-0.2, -0.08, 0.06, 0.31], "900 K": [-0.37, -0.19, 0.01, 0.28]}, "conductivity_mass_in_electron_masses": {"300 K": [0.68, 0.69, 0.74, 1.9], "600 K": [0.79, 0.8, 0.87, 2.0], "900 K": [1.0, 1.0, 1.1, 2.2]}, "seebeck_mass_in_electron_masses": {"300 K": [0.76, 0.77, 0.78, null], "600 K": [0.76, 0.76, 0.75, 0.51], "900 K": [0.76, 0.75, 0.75, 0.62]}, "highest_power_factor_over_relaxation_time_1e10_W_per_m_K2_s": {"300 K": 4.1, "600 K": 8.7, "900 K": 12}, "doping_at_that_power_factor_per_cm3": {"300 K": 5e+19, "600 K": 1e+20, "900 K": 1e+20}, "seebeck_coefficient_at_that_power_factor_microvolt_per_K": {"300 K": 139, "600 K": 164, "900 K": 179}, "gap_of_these_bands_eV": 1.83}, "ground_state": {"method": "r²SCAN+rVV10", "program": "dft", "energy_above_hull_meV_per_atom": 0, "magnetic_order": "none"}, "notes_on_the_results": {"notes": ["The bands are r²SCAN's, corrected by a fit to HSE06's own levels at 34 k-points. Near the edges the fit misses a point that is left out of it by about 2 meV, on average.", "The bands have a gap of 1.83 eV, against a gap of 1.54 eV in r²SCAN with spin–orbit coupling.", "The sums count the calculated bands' states within 1.2 eV of the band edges, with BoltzTraP2's limit on the Fermi function's argument (fd._FD_XMAX) set to 60. For the second set, our script finds the mean squared velocity at each energy in bins of 0.005 meV, on up to eight randomly shifted k-meshes.", "BoltzTraP2 interpolated the bands from 294 k-points that symmetry leaves distinct, and misses further points near the edges by about 3 meV. The crystal's lattice planes lie up to 13.5 Å apart, so each k-point near a band edge was put on a line of 12 across the zone, at right angles to those planes. As a check, the sums were repeated with lines of half as many, and with a Fourier series that is smoother from one line to the next, each time with other random shifts. That changes the given tables of Seebeck coefficients and conductivities by 5% or less, with a coefficient's size taken as at least 86 μV/K and at most 500. Any that it changes by over 5%, or doesn't give, is null, as is an axis's coefficient wherever its conductivity is. So is any mass or power factor that rests on one, or itself changes by over 10%, or whose best doping isn't settled.", "The undoped values hang on the gap, and the coefficient above all on the assumption that electrons and holes have the same relaxation time. At 900 K the two sets disagree even in its sign, so the bands alone don't settle it. At 900 K they hold only for a perfect crystal, since a real one's defects can outnumber so few carriers. At 300 and 600 K so few carriers cross the gap that they aren't given.", "The remaining notes are on the crystal's structure and ground state.", "Learned potentials relaxed some other structures of this formula and put them higher, and DFT didn't calculate them, so one may still be lower."]}, "run_times": {"this_property": ["r²SCAN single point (36 atoms, 12 k-points): 25 s on 4 vCPUs (AMD EPYC).", "r²SCAN single point (36 atoms, 54 k-points): 19 s on 16 vCPUs (AMD EPYC).", "r²SCAN single point with band energies, 2 runs (36 atoms, 12 k-points): 23 s (bands at 25 k-points) and 42 s (bands at 48 k-points) on 16 vCPUs (AMD EPYC).", "r²SCAN+SOC single point with band energies, 7 runs (36 atoms, 12 k-points): from 57 s to 2.3 min (both of those: bands at 37 k-points) on 16 vCPUs, summing to 11 min.", "Gaussian-process model of a hybrid's correction to the bands, 3 runs: 2 s each on 4 vCPUs (AMD EPYC), summing to 6 s.", "HSE06+SOC single point with band energies, 5 runs (36 atoms, 6 k-points, bands at 6 k-points, light settings): 2.5 to 7.8 min each on 32 vCPUs, summing to 25 min.", "r²SCAN+SOC single point with band energies, 3 runs (36 atoms, 12 k-points, bands at 38 k-points): 1.9 to 5.9 min each on 16 vCPUs (Intel Xeon), summing to 12 min.", "BoltzTraP2, band interpolation and Boltzmann transport, 3 runs (36 atoms, 21 bands): from 10 s to 10 s (both of those: 294 irreducible k-points) on 4 vCPUs (AMD EPYC), summing to 30 s.", "Together these used 20 vCPU-hours."]}}